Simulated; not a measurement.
{"material": "Ti₃Pt₅ on O-terminated diamond(110)", "family": "contacts to diamond", "design": {"semiconductor": "diamond", "face": "(110)", "contact": "Ti3Pt5", "termination": "O"}, "name": "Ti₃Pt₅ on O-terminated diamond(110)", "semiconductor": "diamond", "semiconductor_face": "(110)", "contact": "Ti3Pt5", "contact_structure": "relaxed from COD 1522192", "contact_space_group": "Ibam", "spin": "none, so any magnetic order is left out", "terminating_element": "O", "segregated_element": null, "method": "Periodic cells of alternating semiconductor and contact, each with two interfaces and its own orientation of the contact, which takes the strain. The learned potential PET-MAD chose each cell's endings and arrangement. Our DFT code then relaxed all but the semiconductor's middle in r²SCAN (PAW, 480 eV). A barrier joins r²SCAN's Fermi level to the bulk's HSE06 band edges through the electrostatic potential in that middle, with spin–orbit coupling in the valence edge. It and the interface energy are means of the cell's two interfaces. The interface energy is against the bulk semiconductor and the strained contact, whose strain energy is the learned potential's, at the chemical potentials given, which are in the middle of any range that is left free, and against the pure element for any added atoms. That with no reservoir has each cell at the potentials that favour it least, of those that the two crystals allow. A relaxation has settled once its forces are under 0.12 eV/Å and the next step promises under 0.03 eV, or once they are under 0.35 eV/Å and two steps have gained under 0.03 eV.", "check_against_measurements": {"summary": "This method failed its comparison with measurements on such contacts. Against published hole barriers of 38 contacts on bare or terminated diamond, it was 0.62 eV off (root mean square), and 0.31 eV too high on average. The difference between two contacts or terminations was 0.66 eV off, which ties with the 0.67 eV of predicting none. Compounds and interface energies are unchecked. That comparison came before terminated faces were made to keep their order, and a rerun of most of those cases was no better. The calculated gap is 5.30 eV, against a measured 5.47 (as quoted by Baumann and Nemanich, Journal of Applied Physics 83, 2072, 1998). So these values are this method's, and aren't known to be a real contact's.", "properties": {}}, "notes": ["with one cell, the barrier is that of the arrangement found, and another search could give a different one", "the interface energy includes the added atoms' binding, against their own gas or crystal, so it can be negative", "every interface is clean and at 0 K; the search lets the outer 3 to 4 Å of each crystal mix, which for a reactive metal can take up most or all of the contact, as that may be only 11 Å thick", "the search is short and can miss the lowest arrangement, and the barriers have no image lowering or band bending", "the k-mesh is shifted to leave out the zone's centre, so states at a band's very edge aren't sampled; a negative barrier means that the Fermi level lies in the band, and its size is rough", "VASP supplied the band edges' small steps from the k-mesh to the true extrema, and the spin–orbit shift", "each face has one terminating atom for each of its outer atoms, and the search favoured arrangements that keep that layer on it under the contact"], "electron_barrier_eV": 2.91, "hole_barrier_eV": 2.39, "hse06_band_gap_eV": 5.3, "interface_energy_J_per_m2": -0.14, "interface_energy_with_no_reservoir_J_per_m2": 0.27, "values_are": "means over the cells", "cells_without_a_result": 0, "barrier_standard_error_eV": 0.52, "barrier_standard_error_is": "from the 0.52 eV by which such a contact's cells usually scatter", "chemical_potentials_against_the_elements_eV": {"C": 0.0, "Ti": -1.37, "Pt": -0.82}, "cells": [{"contact_face": "(110)", "contact_strains_percent": [6.1, 0.6], "area_angstrom2": 53.8, "formula": "C180O24Pt30Ti20", "electron_barrier_eV": 2.91, "hole_barrier_eV": 2.39, "interface_energy_J_per_m2": -0.14, "k_mesh": [4, 4, 1], "largest_force_eV_per_angstrom": 0.102, "relaxation_settled": true, "thickest_mixed_layer_angstrom": 0.0, "contact_atoms": 50, "contact_atoms_over_3.6_angstrom_from_the_semiconductors": 42, "structure_from_the_learned_potential": {"lattice_angstrom": [[2.518, 7.121, 0.0], [-7.553, 0.0, 0.0], [-2.216, 0.271, 37.123]], "species": ["Ti", "Pt", "Pt", "Ti", "Pt", "Pt", "Pt", "Pt", "Ti", "Ti", "Ti", "O", "O", "O", "O", "O", "O", "O", "O", "O", "O", "O", "O", "C", "C", "C", "C", "C", "C", "C", "C", "C", "C", "C", "C", "C", "C", "C", "C", "C", "C", "C", "C", "C", "C", "C", "C", "C", "C", "C", "C", "C", "C", "C", "C", "C", "C", "C", "C", "C", "C", "C", "C", "C", "C", "C", "C", "C", "C", "C", "C", "C", "C", "C", "C", "C", "C", "C", "C", "C", "C", "C", "C", "C", "C", "C", "C", "C", "C", "C", "C", "C", "C", "C", "C", "C", "C", "C", "C", "C", "C", "C", "C", "C", "C", "C", "C", "C", "C", "C", "C", "C", "C", "C", "C", "C", "C", "C", "C", "C", "C", "C", "C", "C", "C", "C", "C", "C", "C", "C", "C", "C", "C", "C", "C", "C", "C", "C", "C", "C", "C", "C", "C", "C", "C", "C", "C", "C", "C", "C", "C", "C", "C", "C", "C", "C", "C", "C", "C", "C", "C", "C", "C", "C", "C", "C", "C", "C", "C", "C", "C", "C", "C", "C", "C", "C", "C", "C", "C", "C", "C", "C", "C", "C", "C", "C", "C", "C", "C", "C", "C", "C", "C", "C", "C", "C", "C", "C", "C", "C", "C", "C", "C", "O", "O", "O", "O", "O", "O", "O", "O", "O", "O", "O", "O", "Ti", "Ti", "Ti", "Pt", "Pt", "Pt", "Pt", "Ti", "Pt", "Pt", "Ti", "Pt", "Pt", "Pt", "Ti", "Pt", "Ti", "Ti", "Pt", "Ti", "Pt", "Pt", "Pt", "Ti", "Pt", "Pt", "Ti", "Pt", "Pt", "Pt", "Ti", "Pt", "Ti", "Ti", "Pt", "Ti", "Pt", "Pt", "Pt"], "cartesian_positions_angstrom": [[1.162, 5.491, -13.257], [-1.571, 6.172, -13.154], [-6.597, 2.522, -13.002], [-1.892, 3.303, -12.955], [-4.322, 6.912, -12.423], [-2.225, 0.816, -12.118], [-4.451, 4.03, -11.907], [-0.292, 4.466, -11.483], [-4.953, 1.743, -10.681], [-2.745, 5.5, -10.604], [-0.256, 1.488, -10.477], [-5.067, 3.401, -9.769], [-0.006, 3.273, -9.704], [-2.292, 7.068, -9.682], [-5.021, 6.978, -9.641], [-1.519, 4.888, -9.461], [-2.824, 2.962, -9.347], [1.129, 5.363, -9.289], [-3.529, 1.707, -9.279], [-6.23, 1.632, -9.257], [0.107, 6.399, -9.254], [-3.775, 5.231, -9.197], [-1.328, 1.564, -9.108], [-0.04, 3.598, -8.298], [-5.094, 3.678, -8.31], [-4.934, 0.122, -8.239], [-7.502, 0.05, -8.219], [-1.341, 4.37, -8.212], [1.169, 4.506, -8.165], [-6.236, 0.891, -8.128], [-3.822, 4.481, -8.089], [-3.646, 0.911, -8.072], [-2.619, 3.552, -8.065], [0.078, 7.095, -8.036], [-1.225, 0.845, -8.005], [-5.043, 2.677, -6.982], [0.004, 2.653, -6.972], [-2.488, 6.227, -6.989], [-5.025, 6.212, -6.965], [-1.279, 5.324, -6.952], [-6.274, 1.795, -6.919], [-3.777, 5.367, -6.892], [1.253, 5.333, -6.898], [-3.757, 1.797, -6.885], [-2.522, 2.657, -6.874], [-0.002, 6.194, -6.868], [-1.242, 1.783, -6.846], [0.003, 3.558, -5.687], [-5.03, 3.577, -5.689], [-5.025, 0.002, -5.688], [0.004, -0.0, -5.68], [-1.258, 4.441, -5.675], [-6.287, 0.89, -5.668], [1.259, 4.442, -5.663], [-3.767, 4.457, -5.652], [-2.513, 3.561, -5.643], [-3.78, 0.894, -5.639], [-2.52, -0.007, -5.634], [-1.249, 0.887, -5.621], [-5.034, 2.672, -4.42], [0.005, 2.663, -4.415], [-2.52, 6.226, -4.418], [-5.027, 6.23, -4.412], [-1.258, 5.342, -4.412], [-6.288, 1.78, -4.408], [-0.001, 6.227, -4.395], [-2.515, 2.668, -4.394], [1.265, 5.342, -4.406], [-3.781, 1.787, -4.393], [-3.777, 5.337, -4.405], [-1.253, 1.78, -4.388], [-2.518, 0.0, -3.147], [-1.259, 4.451, -3.147], [-2.518, 3.561, -3.147], [-3.777, 0.89, -3.147], [-7.553, 0.0, -3.147], [1.259, 4.451, -3.147], [0.0, 3.561, -3.147], [-1.259, 0.89, -3.147], [-5.036, 0.0, -3.147], [-3.777, 4.451, -3.147], [-5.036, 3.561, -3.147], [-6.294, 0.89, -3.147], [-1.259, 1.78, -1.888], [0.0, 6.231, -1.888], [-1.259, 5.341, -1.888], [-2.518, 2.67, -1.888], [-6.294, 1.78, -1.888], [-5.036, 6.231, -1.888], [1.259, 5.341, -1.888], [0.0, 2.67, -1.888], [-3.777, 1.78, -1.888], [-2.518, 6.231, -1.888], [-3.777, 5.341, -1.888], [-5.036, 2.67, -1.888], [0.0, 3.561, -0.629], [-1.259, 0.89, -0.629], [-2.518, 0.0, -0.629], [-1.259, 4.451, -0.629], [-5.036, 3.561, -0.629], [-6.294, 0.89, -0.629], [0.0, 0.0, -0.629], [1.259, 4.451, -0.629], [-2.518, 3.561, -0.629], [-3.777, 0.89, -0.629], [-5.036, 0.0, -0.629], [-3.777, 4.451, -0.629], [1.259, 5.341, 0.629], [0.0, 2.67, 0.629], [-1.259, 1.78, 0.629], [0.0, 6.231, 0.629], [-3.777, 5.341, 0.629], [-5.036, 2.67, 0.629], [-6.294, 1.78, 0.629], [-5.036, 6.231, 0.629], [-1.259, 5.341, 0.629], [-2.518, 2.67, 0.629], [-3.777, 1.78, 0.629], [-2.518, 6.231, 0.629], [-7.553, 0.0, 1.888], [1.259, 4.451, 1.888], [0.0, 3.561, 1.888], [-1.259, 0.89, 1.888], [-5.036, 0.0, 1.888], [-3.777, 4.451, 1.888], [-5.036, 3.561, 1.888], [-6.294, 0.89, 1.888], [-2.518, 0.0, 1.888], [-1.259, 4.451, 1.888], [-2.518, 3.561, 1.888], [-3.777, 0.89, 1.888], [-6.294, 1.78, 3.147], [-5.036, 6.231, 3.147], [1.259, 5.341, 3.147], [0.0, 2.67, 3.147], [-3.777, 1.78, 3.147], [-2.518, 6.231, 3.147], [-3.777, 5.341, 3.147], [-5.036, 2.67, 3.147], [-1.259, 1.78, 3.147], [0.0, 6.231, 3.147], [-1.259, 5.341, 3.147], [-2.518, 2.67, 3.147], [-5.033, 0.005, 4.398], [-0.002, 0.005, 4.404], [1.26, 4.451, 4.391], [-0.0, 3.563, 4.398], [-6.295, 0.892, 4.409], [-2.517, 0.004, 4.399], [-5.034, 3.563, 4.405], [-3.775, 4.453, 4.413], [-1.261, 4.446, 4.412], [-3.773, 0.891, 4.411], [-1.261, 0.892, 4.414], [-2.519, 3.558, 4.41], [1.256, 5.342, 5.64], [-2.516, 6.236, 5.643], [-0.006, 2.675, 5.65], [-5.041, 6.24, 5.659], [-6.302, 1.785, 5.665], [-0.004, 6.242, 5.658], [-3.78, 5.35, 5.665], [-5.045, 2.674, 5.668], [-1.26, 5.346, 5.666], [-3.78, 1.799, 5.672], [-1.262, 1.788, 5.679], [-2.518, 2.677, 5.686], [-5.027, 0.007, 6.884], [1.254, 4.451, 6.884], [-0.005, 3.549, 6.894], [-5.036, 3.559, 6.923], [-3.773, 4.442, 6.915], [-2.528, 0.014, 6.921], [-0.0, 0.017, 6.92], [-6.292, 0.895, 6.922], [-1.254, 4.444, 6.936], [-3.775, 0.906, 6.934], [-2.512, 3.555, 6.956], [-1.267, 0.897, 6.953], [-2.499, 6.228, 8.104], [1.247, 5.366, 8.108], [-0.009, 2.643, 8.132], [0.003, 6.237, 8.145], [-5.026, 6.219, 8.147], [-3.777, 5.357, 8.152], [-1.257, 5.351, 8.205], [-6.283, 1.783, 8.208], [-5.048, 2.657, 8.196], [-2.534, 2.664, 8.246], [-1.254, 1.779, 8.264], [-3.764, 1.793, 8.26], [-2.453, 7.094, 9.298], [1.164, 4.493, 9.288], [-0.013, 3.572, 9.292], [-3.875, 4.48, 9.367], [-5.121, 3.624, 9.364], [-4.949, 7.076, 9.392], [0.082, 7.069, 9.399], [-6.234, 0.819, 9.422], [-2.608, 3.623, 9.469], [-1.286, 4.387, 9.507], [-3.726, 0.799, 9.507], [-1.191, 0.79, 9.559], [-2.409, 6.269, 10.353], [0.167, 2.858, 10.401], [1.058, 5.2, 10.501], [0.074, 6.249, 10.533], [-5.119, 3.07, 10.607], [-4.181, 5.045, 10.682], [-4.706, 6.364, 10.684], [-2.705, 3.02, 10.719], [-6.182, 1.155, 10.782], [-1.186, 4.589, 10.927], [-1.252, 1.202, 10.905], [-3.819, 1.023, 10.965], [-0.962, 2.994, 11.756], [-5.544, -0.136, 11.845], [-4.064, 2.606, 11.943], [-0.884, 0.214, 12.804], [1.107, 3.823, 13.318], [-4.21, 0.73, 13.825], [-1.885, 5.032, 13.709], [-6.966, 1.476, 14.323], [-4.64, 5.699, 14.498], [-2.125, 2.348, 14.282], [0.252, 6.194, 14.572], [-4.774, 3.02, 15.432], [-0.079, 3.646, 15.694], [-5.405, 0.186, 16.074], [-2.608, 4.54, 16.083], [-0.819, 0.524, 16.39], [-3.211, 1.469, 16.734], [-5.658, 5.044, 16.859], [-0.558, 6.001, 17.264], [-6.318, 2.04, 17.627], [-1.327, 2.94, 17.937], [-3.988, 6.407, 18.248], [-4.104, 3.475, 18.273], [-1.48, 0.124, 19.035], [-4.276, 0.725, 19.184], [0.792, 4.283, 19.256], [-2.092, 4.983, 19.415], [-6.948, 1.56, 20.19], [-2.234, 2.278, 20.374], [-4.902, 5.872, 20.654], [-4.793, 3.132, 20.896], [-0.409, 6.178, 21.149], [-5.33, 0.059, 21.622], [-0.308, 3.586, 21.652], [-2.706, 4.555, 22.06], [-0.873, 0.565, 22.33], [-3.386, 1.518, 22.635], [-6.004, 4.944, 22.846], [-6.254, 2.065, 23.044]]}, "structure_relaxed_in_r2scan": {"lattice_angstrom": [[2.518, 7.121, 0.0], [-7.553, 0.0, 0.0], [-2.421, 0.068, 37.008]], "species": ["Ti", "Pt", "Pt", "Ti", "Pt", "Pt", "Pt", "Pt", "Ti", "Ti", "Ti", "O", "O", "O", "O", "O", "O", "O", "O", "O", "O", "O", "O", "C", "C", "C", "C", "C", "C", "C", "C", "C", "C", "C", "C", "C", "C", "C", "C", "C", "C", "C", "C", "C", "C", "C", "C", "C", "C", "C", "C", "C", "C", "C", "C", "C", "C", "C", "C", "C", "C", "C", "C", "C", "C", "C", "C", "C", "C", "C", "C", "C", "C", "C", "C", "C", "C", "C", "C", "C", "C", "C", "C", "C", "C", "C", "C", "C", "C", "C", "C", "C", "C", "C", "C", "C", "C", "C", "C", "C", "C", "C", "C", "C", "C", "C", "C", "C", "C", "C", "C", "C", "C", "C", "C", "C", "C", "C", "C", "C", "C", "C", "C", "C", "C", "C", "C", "C", "C", "C", "C", "C", "C", "C", "C", "C", "C", "C", "C", "C", "C", "C", "C", "C", "C", "C", "C", "C", "C", "C", "C", "C", "C", "C", "C", "C", "C", "C", "C", "C", "C", "C", "C", "C", "C", "C", "C", "C", "C", "C", "C", "C", "C", "C", "C", "C", "C", "C", "C", "C", "C", "C", "C", "C", "C", "C", "C", "C", "C", "C", "C", "C", "C", "C", "C", "C", "C", "C", "C", "C", "C", "C", "C", "O", "O", "O", "O", "O", "O", "O", "O", "O", "O", "O", "O", "Ti", "Ti", "Ti", "Pt", "Pt", "Pt", "Pt", "Ti", "Pt", "Pt", "Ti", "Pt", "Pt", "Pt", "Ti", "Pt", "Ti", "Ti", "Pt", "Ti", "Pt", "Pt", "Pt", "Ti", "Pt", "Pt", "Ti", "Pt", "Pt", "Pt", "Ti", "Pt", "Ti", "Ti", "Pt", "Ti", "Pt", "Pt", "Pt"], "cartesian_positions_angstrom": [[1.178, 5.634, -13.181], [-1.56, 6.226, -13.13], [-6.66, 2.681, -12.988], [-1.887, 3.387, -12.964], [-4.208, 7.034, -12.407], [-2.402, 0.992, -11.999], [-4.452, 4.063, -11.912], [-0.324, 4.559, -11.376], [-4.932, 1.739, -10.738], [-2.816, 5.518, -10.63], [-0.274, 1.507, -10.527], [-5.078, 3.41, -9.767], [0.0, 3.26, -9.708], [-2.29, 7.06, -9.677], [-5.045, 6.99, -9.658], [-1.53, 4.876, -9.485], [-2.836, 2.965, -9.341], [1.134, 5.366, -9.281], [-3.553, 1.704, -9.271], [-6.228, 1.636, -9.265], [0.096, 6.4, -9.24], [-3.783, 5.263, -9.161], [-1.303, 1.597, -9.09], [-0.05, 3.592, -8.315], [-5.1, 3.673, -8.333], [-4.942, 0.11, -8.252], [-7.501, 0.044, -8.23], [-1.354, 4.378, -8.226], [1.159, 4.506, -8.17], [-6.236, 0.895, -8.149], [-3.825, 4.477, -8.088], [-3.661, 0.911, -8.076], [-2.62, 3.55, -8.077], [0.079, 7.105, -8.042], [-1.216, 0.853, -8.021], [-5.051, 2.673, -6.994], [-0.0, 2.656, -6.983], [-2.499, 6.224, -6.989], [-5.03, 6.212, -6.963], [-1.277, 5.33, -6.956], [-6.283, 1.791, -6.931], [-3.789, 5.358, -6.891], [1.247, 5.338, -6.902], [-3.763, 1.797, -6.883], [-2.523, 2.657, -6.875], [-0.007, 6.204, -6.87], [-1.245, 1.778, -6.853], [0.002, 3.563, -5.7], [-5.036, 3.57, -5.696], [-5.033, 0.006, -5.691], [0.002, 0.003, -5.682], [-1.263, 4.446, -5.68], [-6.292, 0.895, -5.675], [1.259, 4.447, -5.668], [-3.776, 4.461, -5.651], [-2.519, 3.565, -5.646], [-3.782, 0.892, -5.645], [-2.523, -0.005, -5.634], [-1.253, 0.89, -5.626], [-5.037, 2.67, -4.42], [0.002, 2.669, -4.418], [-2.519, 6.228, -4.419], [-5.033, 6.229, -4.413], [-1.259, 5.339, -4.412], [-6.293, 1.778, -4.411], [-0.002, 6.228, -4.395], [-2.517, 2.671, -4.396], [1.26, 5.337, -4.406], [-3.78, 1.782, -4.398], [-3.778, 5.34, -4.4], [-1.256, 1.779, -4.389], [-2.518, 0.0, -3.147], [-1.259, 4.451, -3.147], [-2.518, 3.561, -3.147], [-3.777, 0.89, -3.147], [-7.553, 0.0, -3.147], [1.259, 4.451, -3.147], [0.0, 3.561, -3.147], [-1.259, 0.89, -3.147], [-5.036, 0.0, -3.147], [-3.777, 4.451, -3.147], [-5.036, 3.561, -3.147], [-6.294, 0.89, -3.147], [-1.259, 1.78, -1.888], [0.0, 6.231, -1.888], [-1.259, 5.341, -1.888], [-2.518, 2.67, -1.888], [-6.294, 1.78, -1.888], [-5.036, 6.231, -1.888], [1.259, 5.341, -1.888], [0.0, 2.67, -1.888], [-3.777, 1.78, -1.888], [-2.518, 6.231, -1.888], [-3.777, 5.341, -1.888], [-5.036, 2.67, -1.888], [0.0, 3.561, -0.629], [-1.259, 0.89, -0.629], [-2.518, 0.0, -0.629], [-1.259, 4.451, -0.629], [-5.036, 3.561, -0.629], [-6.294, 0.89, -0.629], [0.0, 0.0, -0.629], [1.259, 4.451, -0.629], [-2.518, 3.561, -0.629], [-3.777, 0.89, -0.629], [-5.036, 0.0, -0.629], [-3.777, 4.451, -0.629], [1.259, 5.341, 0.629], [0.0, 2.67, 0.629], [-1.259, 1.78, 0.629], [0.0, 6.231, 0.629], [-3.777, 5.341, 0.629], [-5.036, 2.67, 0.629], [-6.294, 1.78, 0.629], [-5.036, 6.231, 0.629], [-1.259, 5.341, 0.629], [-2.518, 2.67, 0.629], [-3.777, 1.78, 0.629], [-2.518, 6.231, 0.629], [-7.553, 0.0, 1.888], [1.259, 4.451, 1.888], [0.0, 3.561, 1.888], [-1.259, 0.89, 1.888], [-5.036, 0.0, 1.888], [-3.777, 4.451, 1.888], [-5.036, 3.561, 1.888], [-6.294, 0.89, 1.888], [-2.518, 0.0, 1.888], [-1.259, 4.451, 1.888], [-2.518, 3.561, 1.888], [-3.777, 0.89, 1.888], [-6.294, 1.78, 3.147], [-5.036, 6.231, 3.147], [1.259, 5.341, 3.147], [0.0, 2.67, 3.147], [-3.777, 1.78, 3.147], [-2.518, 6.231, 3.147], [-3.777, 5.341, 3.147], [-5.036, 2.67, 3.147], [-1.259, 1.78, 3.147], [0.0, 6.231, 3.147], [-1.259, 5.341, 3.147], [-2.518, 2.67, 3.147], [-5.035, -0.001, 4.403], [0.001, 0.002, 4.405], [1.258, 4.45, 4.397], [-0.001, 3.558, 4.4], [-6.293, 0.89, 4.409], [-2.519, -0.0, 4.402], [-5.035, 3.56, 4.404], [-3.777, 4.451, 4.406], [-1.26, 4.448, 4.411], [-3.776, 0.891, 4.41], [-1.26, 0.891, 4.412], [-2.519, 3.561, 4.414], [1.26, 5.34, 5.648], [-2.516, 6.233, 5.658], [-0.003, 2.669, 5.652], [-5.036, 6.236, 5.659], [-6.293, 1.783, 5.672], [-0.002, 6.234, 5.657], [-3.776, 5.341, 5.663], [-5.033, 2.669, 5.664], [-1.261, 5.34, 5.674], [-3.776, 1.784, 5.675], [-1.262, 1.784, 5.677], [-2.519, 2.67, 5.683], [-5.03, 0.002, 6.91], [1.262, 4.445, 6.888], [-0.002, 3.548, 6.895], [-5.034, 3.553, 6.917], [-3.776, 4.444, 6.924], [-2.524, 0.007, 6.909], [0.002, 0.018, 6.917], [-6.287, 0.892, 6.94], [-1.259, 4.438, 6.95], [-3.776, 0.897, 6.937], [-2.518, 3.556, 6.957], [-1.267, 0.895, 6.947], [-2.505, 6.222, 8.137], [1.251, 5.366, 8.101], [-0.007, 2.654, 8.136], [0.008, 6.222, 8.126], [-5.025, 6.238, 8.14], [-3.783, 5.369, 8.153], [-1.264, 5.348, 8.219], [-6.284, 1.792, 8.226], [-5.052, 2.666, 8.195], [-2.537, 2.668, 8.26], [-1.251, 1.785, 8.249], [-3.765, 1.784, 8.241], [-2.456, 7.078, 9.36], [1.154, 4.494, 9.289], [-0.025, 3.566, 9.298], [-3.88, 4.497, 9.373], [-5.122, 3.634, 9.371], [-4.94, 7.108, 9.382], [0.099, 7.052, 9.361], [-6.215, 0.839, 9.489], [-2.629, 3.632, 9.515], [-1.292, 4.39, 9.532], [-3.704, 0.785, 9.449], [-1.196, 0.816, 9.525], [-2.398, 6.326, 10.462], [0.146, 2.827, 10.384], [1.026, 5.162, 10.508], [0.087, 6.263, 10.513], [-5.169, 3.097, 10.597], [-4.19, 5.081, 10.666], [-4.822, 6.378, 10.606], [-2.767, 3.151, 10.815], [-6.158, 1.116, 10.905], [-1.156, 4.592, 10.925], [-1.297, 1.225, 10.857], [-3.697, 1.098, 10.772], [-1.012, 2.965, 11.762], [-5.874, -0.396, 11.965], [-4.183, 2.377, 11.875], [-1.052, 0.132, 12.759], [0.826, 3.886, 13.425], [-4.403, 0.638, 13.732], [-2.08, 4.936, 13.718], [-7.209, 1.411, 14.356], [-4.841, 5.624, 14.511], [-2.275, 2.221, 14.332], [0.032, 6.171, 14.594], [-5.01, 2.919, 15.384], [-0.32, 3.61, 15.786], [-5.584, 0.135, 15.99], [-2.844, 4.5, 16.119], [-1.044, 0.436, 16.406], [-3.414, 1.419, 16.748], [-5.87, 4.958, 16.841], [-0.808, 5.951, 17.294], [-6.508, 1.947, 17.588], [-1.549, 2.778, 17.987], [-4.13, 6.324, 18.154], [-4.321, 3.424, 18.277], [-1.637, 0.012, 19.002], [-4.481, 0.697, 19.189], [0.585, 4.215, 19.232], [-2.278, 4.888, 19.397], [-7.139, 1.472, 20.125], [-2.406, 2.13, 20.459], [-4.97, 5.697, 20.557], [-4.96, 3.018, 20.878], [-0.61, 6.094, 21.075], [-5.516, -0.031, 21.566], [-0.482, 3.5, 21.606], [-2.868, 4.465, 22.027], [-1.028, 0.455, 22.205], [-3.525, 1.224, 22.726], [-6.215, 4.909, 22.752], [-6.438, 1.988, 22.953]]}}], "notes_on_the_results": {"notes": ["the search could add or remove atoms at the chemical potentials given, as if from a reservoir, and the interface energy includes what that gained; had the two crystals been their only source, with pure elements left over, the same cells would give 0.27 J/m², or less if those elements reacted in turn"]}, "run_times": ["structure search with the learned potential PET-MAD, 2 runs (251 to 254 atoms): 944 to 2,070 s each on 16 vCPUs (AMD EPYC, Intel Xeon).", "r²SCAN relaxation in our DFT code (254 atoms): 669 s on 16 vCPUs (AMD EPYC).", "r²SCAN single point in our DFT code (254 atoms): 1,161 s on 16 vCPUs (AMD EPYC)."]}